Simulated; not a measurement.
{"formula": "Na4LiCuF8", "space_group": "Cmmm", "property": "refractive index and optical absorption", "method": {"name": "r²SCAN by independent particles, moved to HSE06's gap, without excitons, local fields, phonons or spin–orbit coupling", "program": "dft", "known_error": "We have no test on magnets, and in our tests on 54 other crystals with direct gaps over 1.2 eV, it missed the refractive index measured below the gap by 3% on average."}, "notes": ["In a magnet one shift for all transitions is crude, and those within an ion's own shell, which colour many such crystals, are missing.", "The onsets share the error of HSE06's gap. In our tests on 44 magnetic insulators of 3d metals, HSE06 missed the measured gap, mostly an edge of absorption, by 0.7 eV on average, and was usually too wide.", "The remaining notes are on the crystal's structure and ground state.", "r²SCAN can choose the wrong magnetic order, or give one to a crystal that really has none."], "caution": "The crystal's structure or ground state is in some doubt; see the notes after the results.", "structure": {"cell": {"a": 6.522, "b": 8.953, "c": 6.294}, "sites": [["Na", "8m", 0.25, 0.25, 0.2401], ["Li", "2a", 0, 0, 0], ["Cu", "2d", 0, 0, 0.5], ["F", "4i", 0, 0.2137, 0], ["F", "4j", 0, 0.2129, 0.5], ["F", "8o", 0.1987, 0, 0.2806]], "relaxed_in": "r²SCAN", "starting_structure": "a calculated one, made by putting other elements into a structure from the Materials Project or the Crystallography Open Database and relaxing it with the learned potential PET-OMat"}, "values": {"refractive_index_at_long_wavelengths": 1.4, "electronic_permittivity": 1.97, "refractive_index_at_589_nm": 1.42, "refractive_index_at_589_nm_by_polarisation": {"along a": 1.41, "along b": 1.41, "along c": 1.44}, "birefringence_at_long_wavelengths": 0.023, "birefringence_at_589_nm": 0.028, "abbe_number": 29, "onset_of_direct_absorption_at_1_per_μm_eV": 4.32, "onset_above_band_gap_eV": 0.24, "onset_of_direct_absorption_at_10_per_μm_eV": 5.13, "direct_absorption_at_589_nm_per_μm": 0, "efficiency_of_an_ideal_solar_cell_0.5_μm_thick_by_direct_absorption_percent": 0.0}, "ground_state": {"method": "r²SCAN", "program": "dft", "energy_above_hull_meV_per_atom": 36, "magnetic_order": "antiferromagnetic", "kind_of_order_is_decided_in_this_method": false}, "notes_on_the_results": {"notes": ["Every transition is moved up by 2.05 eV, which makes the least direct gap 4.13 eV, as in HSE06. The band gap in HSE06 is 4.09 eV, and without phonons nothing is absorbed between the two.", "The transition across r²SCAN's least direct gap is forbidden or nearly so: its Kane energy 2|p|²/m is under 0.01 eV. The first transition at that point whose mean Kane energy is 1 eV or more lies 2.72 eV higher.", "Some polarisation reaches 1 per μm at 4.31 eV, and at 4.52 eV all of them do, a spread of 0.21 eV. By axis, it is first reached at 4.52 eV along a, 4.51 eV along b and 4.31 eV along c. In between, the strongest absorption falls back to 0.08 per μm, at 4.47 eV.", "Up to 11 eV, the mean ε₂, smoothed by 0.1 eV, has peaks of 1.2 at 5.3 eV, 2.0 at 5.8 eV and 3.7 at 7.0 eV.", "The remaining notes are on the crystal's structure and ground state.", "The magnetic order is undecided, since the lowest states are too close to rank with confidence.", "Without a U, the gap in r²SCAN of a compound with moments on an open d shell can be several times too narrow."]}, "run_times": {"this_property": ["HSE06 single point (28 atoms, 32 k-points, spin-polarised): 59 s on 16 vCPUs (Intel Xeon).", "r²SCAN single point with independent-particle optics (28 atoms, 96 k-points, 48-point k-mesh for the optics, 195 bands, k·p interpolation between the k-points, spin-polarised): 64 s on 16 vCPUs (Intel Xeon).", "r²SCAN single point with independent-particle optics (28 atoms, 96 k-points, 1 k-point for the optics, 40 empty bands, spin-polarised): 30 s on 16 vCPUs (Intel Xeon).", "Together these used 41 vCPU-minutes."]}}